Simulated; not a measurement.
{"formula": "NaAgMn2Cl6", "space_group": "R3", "property": "refractive index and optical absorption", "method": {"name": "r²SCAN+U by independent particles, moved to HSE06's gap, without excitons, local fields, phonons or spin–orbit coupling", "program": "dft", "known_error": "We have no test on magnets, and in our tests on 54 other crystals with direct gaps over 1.2 eV, it missed the refractive index measured below the gap by 3% on average."}, "notes": ["In a magnet one shift for all transitions is crude, and those within an ion's own shell, which colour many such crystals, are missing.", "The onsets share the error of HSE06's gap. We have no test on such salts of divalent manganese, and in our tests on ten ionic halides without moments, to which it gave 4 to 6 eV, HSE06 was 1.1 to 2.6 eV narrower than the measured band gap.", "The remaining notes are on the crystal's structure and ground state.", "In our tests on five chlorides and bromides, the gap in r²SCAN with a U was up to 1.5 eV too narrow.", "r²SCAN+U can choose the wrong magnetic order, or give one to a crystal that really has none."], "values": {"refractive_index_at_long_wavelengths": 1.81, "electronic_permittivity": 3.26, "refractive_index_at_589_nm": 1.84, "refractive_index_at_589_nm_by_polarisation": {"across c": 1.84, "along c": 1.83}, "birefringence_at_long_wavelengths": 0.017, "birefringence_at_589_nm": 0.018, "abbe_number": 37, "onset_of_direct_absorption_at_1_per_μm_eV": 5.19, "onset_above_band_gap_eV": 0.43, "onset_of_direct_absorption_at_10_per_μm_eV": 5.49, "direct_absorption_at_589_nm_per_μm": 0, "efficiency_of_an_ideal_solar_cell_0.5_μm_thick_by_direct_absorption_percent": 0.0}, "structure": {"cell": {"a": 6.692, "c": 17.576}, "sites": [["Na", "3a", 0, 0, 0], ["Ag", "3a", 0, 0, 0.4892], ["Mn", "3a", 0, 0, 0.205], ["Mn", "3a", 0, 0, 0.7015], ["Cl", "9b", 0.048, 0.3415, 0.7796], ["Cl", "9b", 0.0501, 0.7076, 0.2791]], "relaxed_in": "r²SCAN+U (U = 1.7 eV on Mn)", "starting_structure": "a calculated one from the Alexandria database"}, "ground_state": {"method": "r²SCAN+U", "program": "dft", "energy_above_hull_meV_per_atom": 20, "magnetic_order": "ferrimagnetic"}, "notes_on_the_results": {"notes": ["Every transition is moved up by 0.93 eV, which makes the least direct gap 4.87 eV, as in HSE06. The band gap in HSE06 is 4.76 eV, and without phonons nothing is absorbed between the two.", "The transition across r²SCAN+U's least direct gap, at Γ, is weak: its Kane energy 2|p|²/m is 0.72 eV, as a mean over polarisations (1.1 across c and 0.00 along c). That is summed over the 2 transitions within about 0.03 eV of the lowest. The first transition at that point whose mean Kane energy is 1 eV or more lies 0.79 eV higher.", "Direct absorption that is under 1 per μm, but can still matter in a thick piece, begins at the least direct gap of 4.87 eV.", "Some polarisation reaches 1 per μm at 5.07 eV, and at 5.31 eV all of them do, a spread of 0.24 eV. By axis, it is first reached at 5.07 eV across c and 5.31 eV along c.", "Up to 12 eV, the mean ε₂, smoothed by 0.1 eV, has peaks of 2.5 at 6.6 eV, 4.0 at 8.7 eV and 3.8 at 10.2 eV.", "The remaining notes are on the crystal's structure and ground state.", "Its opposed Mn moments are equal, as in an antiferromagnet, and it counts as ferrimagnetic only because no symmetry relates their sites."]}, "run_times": {"this_property": ["HSE06 single point with band energies (10 atoms, 3×3×3 k-mesh, bands at 4 k-points, spin-polarised): 34 s on 16 vCPUs (Intel Xeon).", "r²SCAN+U single point with independent-particle optics (10 atoms, 6×6×6 k-mesh, 103 bands, k·p interpolation between the k-points, spin-polarised): 26 s on 16 vCPUs (AMD EPYC).", "r²SCAN+U single point with independent-particle optics (10 atoms, 6×6×6 k-mesh, 1 k-point for the optics, 33 empty bands, spin-polarised): 29 s on 16 vCPUs (Intel Xeon).", "Together these used 24 vCPU-minutes."]}}